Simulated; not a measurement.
{"formula": "La3FeAl3Si2", "space_group": "P-62m", "property": "altermagnetism and spin splitting", "method": {"name": "r²SCAN", "program": "dft", "known_error": "Its classing of a given order agreed with a second analysis for all 137 antiferromagnets in our tests, so it is as sure as the calculated order and structure."}, "notes": ["The remaining notes are on the crystal's structure and ground state.", "r²SCAN puts the magnetic metals Cr, Fe and Co too low in energy beside many of their compounds, so one that has been made can seem unstable, most of all where that element is among its competing phases.", "r²SCAN can give a metal moments that are too large, or that the real one lacks, and can choose the wrong order."], "caution": "The crystal's structure or ground state is in some doubt; see the notes after the results.", "values": {"is_altermagnet": false, "largest_spin_moment_within_a_sphere_μB": 2.5}, "structure": {"cell": {"a": 7.217, "c": 4.399}, "sites": [["La", "3f", 0.4075, 0, 0], ["Fe", "1a", 0, 0, 0], ["Al", "3g", 0.7767, 0, 0.5], ["Si", "2d", "1/3", "2/3", 0.5]], "relaxed_in": "r²SCAN", "starting_structure": "a calculated one from the Alexandria database"}, "ground_state": {"method": "r²SCAN", "program": "dft", "energy_above_hull_meV_per_atom": 88, "magnetic_order": "antiferromagnetic"}, "notes_on_the_results": {"notes": ["In the calculated order, spins are opposed in all of the Fe–Fe pairs at 4.40 Å. The real crystal's pattern can be another.", "It isn't an altermagnet, since a translation takes one spin's atoms to the other's, which makes the two spins' bands the same at every k-point. None of the orders that were searched is one.", "The remaining notes are on the crystal's structure and ground state.", "In its magnetic order, a distortion strains the crystal by up to 0.3% and shifts atoms by up to 0.01 Å, which is averaged out in the structure that is given."]}}